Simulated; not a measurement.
{"formula": "Sc5Rh4Ir", "space_group": "P4/mmm", "property": "Mössbauer parameters", "of": {"nucleus": "193Ir"}, "method": {"name": "r²SCAN", "program": "dft", "known_error": "These runs use's own PAW data, which differ from the ground state's."}, "notes": ["Spin–orbit coupling is left out, which can move the gradients at and beside Ir. In our tests it moved some heavy elements' by next to nothing, and Bi's in Bi₂Se₃ by over half."], "values": {"sites": {"Ir": {"isomer_shift_mm_per_s": 1.16, "quadrupole_splitting_mm_per_s": -0.23, "Vzz_1e21_V_per_m2": -1.52, "asymmetry": 0, "Vzz_axis": "along c"}}}, "structure": {"cell": {"a": 3.208, "c": 16.067}, "sites": [["Sc", "1a", 0, 0, 0], ["Sc", "2g", 0, 0, 0.1996], ["Sc", "2g", 0, 0, 0.3995], ["Rh", "2h", 0.5, 0.5, 0.0998], ["Rh", "2h", 0.5, 0.5, 0.299], ["Ir", "1d", 0.5, 0.5, 0.5]], "relaxed_in": "r²SCAN", "starting_structure": "a calculated one from the Alexandria database"}, "ground_state": {"method": "r²SCAN", "program": "dft", "energy_above_hull_meV_per_atom": 4, "magnetic_order": "none"}, "notes_on_the_results": {"notes": ["The parameters are for atoms at rest. Velocities are for the γ ray of 73 keV. The splitting has the sign of eQVzz, for the ground level's tabulated quadrupole moment Q of +751 mb (Stone, IAEA, INDC(NDS)-0833, 2021).", "At Ir, a coarser mesh of k-points changes the quadrupole splitting by 0.02 mm/s.", "By Löwdin's projections in the DFT code, Ir's d orbitals hold 8.12 electrons, and dxy + dx²−y² − (dxz + dyz)/2 − dz² is −0.04, with z along the axis of Vzz. These counts move charge from anions to cations, so they compare only between sites with like neighbours, and to about 0.03 electron. A positive imbalance makes Vzz more positive, but uneven p orbitals, which aren't counted, often outweigh it.", "The isomer shift is against Ir metal, from the density at the nucleus by a straight line that is fitted to the measured shifts of 7 sites. So few sites make the known error itself unsure, and five of them are complex ions, which we calculated in salts of our own choice."]}, "run_times": {"this_property": ["r²SCAN single point with electric field gradients (10 atoms, 2,400 k-points): 2.1 min on 4 vCPUs (Intel Xeon).", "r²SCAN single point with electric field gradients on a coarser k-mesh as a check (10 atoms, 1,176 k-points): 70 s on 4 vCPUs (Intel Xeon).", "r²SCAN single point (10 atoms, 512 k-points): 25 s on 4 vCPUs (AMD EPYC).", "Together these used 15 vCPU-minutes."]}}